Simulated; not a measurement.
{"formula": "Ag2Mg3F8", "space_group": "C2/m", "property": "band gap", "method": {"name": "HSE06, without phonons or spin–orbit coupling, but for the values that name the coupling", "program": "dft", "known_error": "In our tests on ten ionic halides to which it gave 4 to 6 eV, HSE06 was 1.1 to 2.6 eV narrower than the measured band gap."}, "notes": ["The change that spin–orbit coupling makes to the gap is from HSE06 made self-consistent with it.", "Coordinates of k are in the reciprocal axes of the conventional cell."], "caution": "The crystal's structure or ground state is in some doubt; see the notes after the results.", "values": {"band_gap_eV": 4.56, "gap_type": "indirect", "valence_top_at": "zone-boundary point k = (0, 0, 0.5)", "conduction_bottom_at": "Γ", "least_direct_gap_eV": 4.62, "least_direct_gap_at": "Γ", "band_gap_with_spin_orbit_eV": 4.45, "least_direct_gap_with_spin_orbit_eV": 4.52}, "structure": {"cell": {"a": 11.486, "b": 6.135, "c": 5.23, "beta": 71.46}, "sites": [["Ag", "4i", 0.2755, 0, 1.1605], ["Mg", "2a", 0, 0, 0], ["Mg", "4h", 0, 0.2594, 0.5], ["F", "4i", 0.0916, 0, 0.6008], ["F", "4i", 0.3984, 0, 0.4462], ["F", "8j", 0.0969, 0.2212, 0.1163]], "relaxed_in": "r²SCAN", "starting_structure": "a calculated one from the Alexandria database"}, "ground_state": {"method": "r²SCAN", "program": "dft", "energy_above_hull_meV_per_atom": 64, "band_gap_eV": 3.0, "magnetic_order": "none"}, "notes_on_the_results": {"notes": ["The remaining notes are on the crystal's structure and ground state.", "The crystal's relaxation moved far from the starting structure."]}, "run_times": {"this_property": ["HSE06 single point with band energies (13 atoms, 32 k-points, bands at 3 k-points): 17 s on 16 vCPUs (AMD EPYC).", "r²SCAN+SOC single point with band energies (13 atoms, 48 k-points, with a search for the band edges over many further k-points): 14 s on 16 vCPUs (AMD EPYC).", "HSE06+SOC single point with band energies (13 atoms, 32 k-points, bands at 1 k-point): 1.7 min on 16 vCPUs (AMD EPYC).", "Together these used 35 vCPU-minutes."]}}